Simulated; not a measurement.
{"step": "Si3H8* → SiH3SiH2SiH2* + H*", "covered_by": "CH3*, 14 in the cell, or 10.3 a nm²", "face": "C54-TiSi₂(111)", "about": "Part of a network of reactions for the thermal atomic layer deposition of TiSi2 on itself. The slab was cut from the crystal at rev-vdW-DF2's lattice (a = 4.805, b = 8.267, c = 8.541 Å), and is 6.9 Å thick, with its lowest 42% of atoms held and Si outermost. In rev-vdW-DF2 it had the lowest surface energy of 26 endings of 9 low-index faces that aren't polar, each in its smallest cell, at chemical potentials midway between those of the film's equilibria with its two neighbouring solids. In rev-vdW-DF2's tests of this slab with Cl, CO and an adatom, a finer k-mesh than the energies' moved an energy of adsorption by up to 0.01 eV (1.1%), a wider cell (where the site was the same) by 0.006 eV (0.5%), and more held layers by 0.04 eV (3.5%), where the percentages are of those energies' mean size. The film is taken to be this form of the crystal, though it may grow in another, or be amorphous.", "method": "Plane-wave PAW DFT in our DFT code. rev-vdW-DF2 made the structures and vibrations, from starts that learned potentials proposed, and r²SCAN+rVV10, optB88-vdW and RPBE are single points on those structures. optB88-vdW is close kin to rev-vdW-DF2, so their agreement shows little. RPBE has no dispersion, so it binds large fragments too weakly, to the slab and to each other. A star marks what is adsorbed. Energies are electronic, with no zero-point energy unless they say so. PET-MAD ran with D3 dispersion. The slab is Ti24Si48, with its lowest 30 atoms held, in a cell of 1.36 nm² by 27.5 Å, with a dipole correction. Its k-mesh is 2×2 shifted for structures and 3×3 for energies, which are extrapolated from a Gaussian smearing of 0.2 eV. Each energy had a search for lower electronic states. rev-vdW-DF2's also tested for a magnet, and the other methods have spin only where it found one. In a bond or a structure the slab's atoms are marked (s) and the layer's (l), and z is from the slab's highest atom under the layer alone. Atoms count as bonded within 1.22 times the sum of their covalent radii plus 0.1 Å, and hollows of different stacking aren't told apart. Wavenumbers are with the slab held still, so by the reduced mass the stretch of a bond to one of its atoms is too low, by up to about half where that atom is much the lighter. The layer is held still too, so the stretch of a heavy atom's bond to one of its light atoms can be several times too low. The layer's copies are spectators, and whatever the equation names is added to them. Every structure has that same count, which stay whole on the slab but are arranged anew, and its energy is taken against the layer alone, as its own search arranged it, which needn't be the lowest way. What is added can squeeze the spectators into the rest of a small cell, which can cost more than on a wide face at this coverage. Only a metal atom that is added, bare or in a complex, may bond to spectators, and not if one of its ligands is their like. Any other bond to one counts as another species, and so as another step. Whether such a layer would form, or last at a process's temperature, isn't tested here. Each reactant and product is at its lowest found, in a cell of its own with the whole layer. But Si3H8* was sought by landing the free molecule, so a lower form may lie behind a barrier. A path may pass through such a form, and the values still count from the given one.", "the_layer_alone_in_rev-vdW-DF2": {"copies_by_their_bonds": {"C to 1 Si": 9, "C to 1 Si and 1 Ti; H to 1 Ti": 3, "C to 1 Si and 1 Ti": 1, "C to 1 Si and 2 Ti; H to 1 Ti (×2)": 1}, "it_rebuilds_the_face": "It moves atoms of the slab by up to about 1.6 Å."}, "search": "The learned potential PET-MAD began 18 scans and 40 guesses with the bonds half made, tried tops in 112 further arrangements of the spectators, and refined the lowest. DFT tried 2 of its lowest paths, and a lower one may exist. Moves between sites, of the spectators too, are taken to be faster than the step.", "known_errors": ["Against 15 barriers of small molecules on Ru, Rh, Ir and NiAl, derived from measurements (three are those of functionals that match molecular beams, one of them RPBE), the mean absolute error was 0.41 eV (46% of the mean size) in rev-vdW-DF2, 0.50 (55%) in r²SCAN+rVV10, 0.35 (39%) in optB88-vdW and 0.16 (18%) in RPBE. On average rev-vdW-DF2 put the 7 from the gas 0.56 eV (77%) too low, the 5 splittings on the surface 0.29 eV (31%) too low and the 3 recombinations 0.28 eV (22%) too high. In rev-vdW-DF2, 29 differences between them of over 0.2 eV (0.87 on average) were 58% off, and 86% had the right sign. So rev-vdW-DF2 missed our pass mark (0.2 eV and 25%, with differences under 50% off and 85% right in sign). RPBE met it. Trends between faces are barely tested. No measured case had a halogen, a precursor or a large ligand, or was on Mo or a silicide.", "That check is of clean faces. Among spectators only two values were checked, water's binding among O on Ru and CO's barrier to burning among O on Rh (with 0.44 of a layer, against the measured 0.5), and the mean absolute error was 0.18 eV (20% of the mean size) in rev-vdW-DF2, 0.33 (37%) in r²SCAN+rVV10, 0.18 (21%) in optB88-vdW and 0.27 (30%) in RPBE. These are too few for a pass.", "A lower arrangement may exist. A fragment that is no step's reactant has seldom had such a start.", "Of 161 random states and tops on covered faces, a search twice as long from another seed found one lower by over 0.1 eV for 29 (18%), by 1.12 eV at most, and only a higher one for 25. It found one for 1 of the 2 that had none.", "In 14 random cases with no spin in the narrower cells, VASP's r²SCAN+rVV10 gave the saddles' heights over their two ends within 0.008 eV of this program's on average (1.0% of their mean size), and 0.04 eV at worst."], "outcome": "The top is a saddle that was converged on DFT's forces, with a negative curvature along its mode. DFT relaxations from its two sides gave the structures before and after it. Those could stop at 0.05 eV/Å, so either may be a shelf and no true minimum.", "top_above_the_reactants_eV": {"covered": {"rev-vdW-DF2": 1.73, "r²SCAN+rVV10": 1.77, "optB88-vdW": 1.88, "RPBE": 2.13, "range": "0.40 eV, 21% of their mean size (0.15 eV without RPBE)"}, "clean": {"rev-vdW-DF2": 0.17, "r²SCAN+rVV10": 0.17, "optB88-vdW": 0.28, "RPBE": 0.12}}, "top_above_the_free_molecule_eV": {"covered": {"rev-vdW-DF2": 1.27, "r²SCAN+rVV10": 1.34, "optB88-vdW": 1.26, "RPBE": 2.38, "range": "1.12 eV, 72% of their mean size (0.08 eV without RPBE)", "signs": "agree"}, "clean": {"rev-vdW-DF2": -0.63, "r²SCAN+rVV10": -0.65, "optB88-vdW": -0.43, "RPBE": 0.55}}, "top_above_the_products_eV": {"covered": {"rev-vdW-DF2": 1.5, "r²SCAN+rVV10": 1.63, "optB88-vdW": 1.55, "RPBE": 1.41, "range": "0.22 eV, 14% of their mean size (0.13 eV without RPBE)"}, "clean": {"rev-vdW-DF2": 0.59, "r²SCAN+rVV10": 0.64, "optB88-vdW": 0.62, "RPBE": 0.45}}, "reaction_energy_eV": {"covered": {"r²SCAN+rVV10": 0.14, "optB88-vdW": 0.32, "RPBE": 0.72, "signs": "agree"}, "clean": {"rev-vdW-DF2": -0.41, "r²SCAN+rVV10": -0.47, "optB88-vdW": -0.34, "RPBE": -0.32}}, "rates": {"about": "By transition-state theory, at kT/h over the highest in free energy of the top and the two sides, with no tunnelling, diffusion or count of equivalent paths. Where two fragments meet, a constant is per site, and is to be multiplied by both coverages. The adsorbate's atoms vibrate harmonically on a rigid slab, with imaginary modes and those under 50 cm⁻¹ raised to that, which understates the entropy of what is loosely bound. They leave out the layer's own vibrations and the entropy of its arrangements.", "°C": [200, 300, 400], "forward": {"rev-vdW-DF2_zero_point_change_to_the_top_eV": -0.08, "rev-vdW-DF2_prefactor_over_the_top_at_300_°C_per_s": "6.7e+11", "log10_rate_constant_per_s": {"rev-vdW-DF2": [-5.8, -2.7, -0.6], "r²SCAN+rVV10": [-6.3, -3.1, -0.9], "optB88-vdW": [-7.4, -4.0, -1.6], "RPBE": [-10.1, -6.3, -3.6], "range": [4.3, 3.6, 3.0], "range_without_RPBE": [1.6, 1.3, 1.0]}}, "backward": {"rev-vdW-DF2_zero_point_change_to_the_top_eV": -0.09, "rev-vdW-DF2_prefactor_over_the_top_at_300_°C_per_s": "2.3e+13", "log10_rate_constant_per_s": {"rev-vdW-DF2": [-1.7, 1.0, 2.9], "r²SCAN+rVV10": [-3.1, -0.2, 1.9], "optB88-vdW": [-2.3, 0.5, 2.5], "RPBE": [-0.7, 1.8, 3.6], "range": [2.4, 2.0, 1.7], "range_without_RPBE": [1.4, 1.2, 1.0]}}, "from_the_gas": {"about": "Of an ideal gas that is trapped at every collision, and then either leaves or takes this step, on 15 sites a nm². It assumes a free way to where the path begins, which may be a ready hole in the layer, so the real chance may be orders of magnitude lower.", "collisions_per_site_and_s_at_10_Pa": [8400.0, 7600.0, 7000.0], "log10_chance_per_collision_if_the_way_in_is_free": {"rev-vdW-DF2": [-17.9, -15.5, -13.7], "r²SCAN+rVV10": [-18.6, -16.0, -14.2], "optB88-vdW": [-17.8, -15.3, -13.6], "RPBE": [-29.7, -25.2, -22.0], "range": [11.9, 9.9, 8.4], "range_without_RPBE": [0.8, 0.7, 0.6]}}}, "in_rev-vdW-DF2": {"apart": {"Si3H8*": "it lies clear of the slab", "H*": "H to 1 Si and 1 Ti", "SiH3SiH2SiH2*": "Si to 1 Si"}, "along_the_path": {"before": {"eV_against_the_top_on_the_structures_mesh": -1.78, "parting_Si1–H4_Å": 1.5, "bonded": "it lies clear of the slab"}, "top": {"eV_against_the_top_on_the_structures_mesh": 0.0, "parting_Si1–H4_Å": 2.4, "bonded": "H to 1 Si"}, "after": {"eV_against_the_top_on_the_structures_mesh": -0.58, "parting_Si1–H4_Å": 3.96, "bonded": "H to 1 Si and 1 Ti"}}, "at_the_top": {"bonds_to_the_slab_Å": {"H4–Si(s)": [1.62]}, "own_bonds_Å": {"Si1–H2": 1.51, "Si1–H3": 1.52, "Si1–Si5": 2.37, "Si5–H6": 1.5, "Si5–H7": 1.5, "Si5–Si8": 2.35, "Si8–H9": 1.5, "Si8–H10": 1.5, "Si8–H11": 1.49}, "bader_charge_e": -0.75, "bader_charges_e": {"Si1": 1.21, "Si5": 1.24, "Si8": 1.89}, "work_function_eV": {"the_layer_alone": 3.67, "with_it": 4.29}, "wavenumbers_cm-1": "538i 40 51 73 80 93 113 139 167 336 358 368 439 463 490 582 592 665 718 853 897 903 916 920 922 1502 2015 2037 2090 2108 2135 2144 2154", "to_the_nearest_spectators_Å": ["H4–H(l) 2.21", "Si1–H(l) 2.26", "H3–H(l) 2.46"], "structure_Å": "Si1 0.00 0.00 3.08; H2 1.09 0.87 3.66; H3 -1.24 0.83 3.36; H4 0.67 -0.79 0.91; Si5 -0.10 -1.88 4.51; H6 0.92 -1.77 5.61; H7 0.24 -3.14 3.77; Si8 -2.19 -2.24 5.52; H9 -3.24 -2.53 4.49; H10 -2.15 -3.40 6.46; H11 -2.62 -1.03 6.28; Si(s) 2.25 -0.75 0.55; H(l) 0.49 -2.92 0.35; H(l) -0.05 0.99 1.04; H(l) -2.90 1.58 1.72"}}, "notes": ["Si3H8* is bound differently on the clean face (Si to 1 Si and 1 Ti; H to 1 Si and 1 Ti; H to 1 Ti), so the two faces' values are of unlike states.", "The two faces' tops are bound in unlike ways, so their difference includes a change of path.", "In RPBE the reactant lies above the free molecule at this structure, so barriers and rates from that state mean little there."], "doubts": ["Some of these results are doubtful; see the notes after them."], "notes_on_the_results": {"doubts": ["Si3H8*, with the layer, moves an atom of the slab by about 1.64 Å, so it doesn't simply lie on the face as that was cut.", "On PET-MAD 38 of 112 starts of Si3H8* broke up, so it may split where it reaches the slab, as most of those starts put it in a ready hole in the layer. Its state is only the lowest that stayed whole.", "In rev-vdW-DF2 2 of 5 starts of Si3H8* on the clean face didn't stay as they were. The lowest of those became SiH3SiHSiH3* + H*, 0.03 eV above the given state, which may be short-lived.", "On PET-MAD 20 of 112 starts of Si3H8* on the clean face broke up, so it may split as it lands. Its state is only the lowest that stayed whole.", "H*, with the layer, moves an atom of the slab by about 1.65 Å, so it doesn't simply lie on the face as that was cut.", "SiH3SiH2SiH2*, with the layer, moves an atom of the slab by about 1.91 Å, so it doesn't simply lie on the face as that was cut.", "The top, with the layer, moves an atom of the slab by about 1.68 Å, so it doesn't simply lie on the face as that was cut.", "Past the top one product has yet to bond to the surface. DFT didn't follow the rest of the way, so the barrier may be too low."]}, "run_times": ["a search for a fragment's layers with the learned potential PET-MAD (168 atoms): 6,295 s on 16 vCPUs (AMD EPYC).", "anneals by molecular dynamics, and relaxations with a learned potential, and not DFT (128 atoms): 128 s on one shared H100.", "relaxations with a learned potential, and not DFT (128 atoms): 2 s on one shared H100.", "rev-vdW-DF2 relaxation of a slab in our DFT code, 5 runs (128 atoms): 101 to 223 s each on 16 vCPUs (AMD EPYC).", "rev-vdW-DF2 single point on a slab in our DFT code, with a search for lower electronic states, 6 runs (128 to 139 atoms): 23 to 401 s each on 16 vCPUs (AMD EPYC).", "a search for a fragment's poses with the learned potential PET-MAD (83 atoms): 1,193 s on 16 vCPUs (AMD EPYC).", "a search for a step's saddles with the learned potential PET-MAD, 2 runs (83 to 139 atoms): 740 to 4,154 s each on 16 vCPUs (AMD EPYC, Intel Xeon).", "a search for a fragment's poses among spectators with the learned potential PET-MAD (139 atoms): 1,137 s on 16 vCPUs (Intel Xeon).", "rev-vdW-DF2 search for a saddle and its ends in our DFT code, with the learned potential PET-MAD choosing the steps (139 atoms): 2,802 s on 16 vCPUs (Intel Xeon).", "r²SCAN+rVV10 single point on a slab in our DFT code, with a search for lower electronic states, 3 runs (128 to 139 atoms): 150 to 388 s each on 16 vCPUs (AMD EPYC, Intel Xeon).", "optB88-vdW single point on a slab in our DFT code, with a search for lower electronic states, 3 runs (128 to 139 atoms): 46 to 203 s each on 16 vCPUs (AMD EPYC, Intel Xeon).", "RPBE single point on a slab in our DFT code, with a search for lower electronic states, 3 runs (128 to 139 atoms): 38 to 54 s each on 16 vCPUs (AMD EPYC, Intel Xeon).", "rev-vdW-DF2 force constants of an adsorbate by finite differences in our DFT code, 2 runs (139 atoms): 547 to 1,598 s each on 16 vCPUs (Intel Xeon)."]}